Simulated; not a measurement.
{"formula": "Ba2OsOF6", "space_group": "Cc", "property": "effective masses", "method": {"name": "r²SCAN without spin–orbit coupling or phonons, as the bare bands' conductivity masses, averaged over each edge's carriers at 300 K", "program": "The DFT code and BoltzTraP2 26.3.1", "known_error": "We have no test on magnets or on bands as narrow as its holes', whose masses depend strongly on the functional, and whose real carriers often hop as small polarons."}, "notes": ["A carrier's mass is the harmonic mean over directions.", "The distance to the next band is the least at one k-point, among the states within 0.1 eV of the edge.", "Spin–orbit coupling on its heavy atoms can change the masses markedly.", "The moments are held in their order, which a real crystal may have lost at 300 K. Another order, even of nearly the same energy, can halve or double a heavy mass.", "Values are capped at 50 mₑ. A heavier mass is only rough, and the interpolation's noise can make it far too light.", "Coordinates of k are in the reciprocal axes of the conventional cell.", "The remaining notes are on the crystal's structure and ground state.", "r²SCAN can choose the wrong magnetic order, or give one to a crystal that really has none."], "caution": "Some of these results are doubtful; see the notes after them.", "structure": {"cell": {"a": 11.538, "b": 9.294, "c": 7.234, "beta": 126.07}, "sites": [["Ba", "4a", 0, 0.1198, 0], ["Ba", "4a", 0.2024, 0.3309, 0.6558], ["Os", "4a", 0.3738, 0.0025, 0.5378], ["O", "4a", 0.3714, 0.0422, 0.7862], ["F", "4a", -0.0002, 0.1519, 0.3681], ["F", "4a", 0.0669, 0.4061, 0.1855], ["F", "4a", 0.1782, 0.0908, 0.8731], ["F", "4a", 0.2761, 0.1925, 0.3877], ["F", "4a", 0.3186, 0.4607, 0.0502], ["F", "4a", 0.4746, 0.1811, 0.1931]], "relaxed_in": "r²SCAN", "starting_structure": "a guess, made by putting other elements into another crystal's structure, and relaxing or resizing it with learned potentials"}, "values": {"electron_mass_mₑ": 0.5, "electron_masses_by_direction_mₑ": {"along c": 0.17, "normal to the bc plane": "over 50", "along b": "over 50"}, "electron_density_of_states_mass_mₑ": 5.6, "effective_density_of_conduction_states_at_300_K_per_cm3": 3.3e+20, "conduction_bottom_at": "zone-boundary point k = (0, 0, 0.5)", "distance_to_the_next_conduction_band_of_its_spin_eV": 0.07, "hole_mass_mₑ": 4.1, "hole_masses_by_direction_mₑ": {"along c": 1.4, "normal to the bc plane": "over 50", "along b": "over 50"}, "hole_density_of_states_mass_mₑ": 16, "effective_density_of_valence_states_at_300_K_per_cm3": 1.6e+21, "valence_top_at": "zone-boundary point k = (0, 0, 0.5)", "distance_to_the_next_valence_band_of_its_spin_eV": 0.01}, "ground_state": {"method": "r²SCAN", "program": "dft", "energy_above_hull_meV_per_atom": 0, "magnetic_order": "antiferromagnetic"}, "notes_on_the_results": {"notes": ["Electrons, whose edge lies at the zone-boundary point k = (0, 0, 0.5): 0.17 mₑ along c, 370 normal to the bc plane and 590 along b, with a harmonic mean of 0.50. Their density-of-states mass, with all bands and valleys, is 5.57 mₑ. At the edge's own wavevector, the next band of its spin lies 0.11 eV higher. Among the states within 0.1 eV of the edge, that vertical distance falls to about 0.07 eV.", "Holes, whose edge lies at the zone-boundary point k = (0, 0, 0.5): 1.38 mₑ along c, over 160 normal to the bc plane and over 160 along b, with a harmonic mean of 4.09. Their density-of-states mass, with all bands and valleys, is 16.2 mₑ. At the edge's own wavevector, the next band of its spin lies 0.05 eV lower. Among the states within 0.1 eV of the edge, that vertical distance falls to about 0.01 eV.", "HSE06 puts the conduction bottom at zone-boundary point k = (0.5, 0.5, −0.5), so the electrons' masses may differ from these.", "HSE06 puts the valence top at zone-boundary point k = (0.5, 0.5, −0.5), so the holes' masses may differ from these.", "The gap of these bands, 1.07 eV, is well under HSE06's, 2.44, so a light band's mass is probably too light.", "The remaining notes are on the crystal's structure and ground state.", "Without a U, the gap in r²SCAN of a compound with moments on an open d shell can be several times too narrow.", "The ground state leaves out spin–orbit coupling, which is strong on Os, and can change or remove the moments, and with them the order and any gap.", "By the formula's charges, its Os has four 5d electrons, and in an octahedron spin–orbit coupling usually leaves such an ion with no moment (J = 0). So the real crystal may well have no moments on Os, and no order of them. In our tests K₂OsBr₆ and Ba₂YIrO₆ kept their moments even with the coupling, though both are really non-magnetic (Warzanowski et al., doi:10.1103/PhysRevB.108.125120, 2023; and Hammerath et al., arXiv:1707.06027, 2017)."]}, "run_times": {"this_property": ["r²SCAN single point with band energies, 6 runs (20 atoms, 120 k-points, spin-polarised): from 51 s (bands at 1 k-point) to 4.2 min (bands at 320 k-points) on 16 vCPUs (Intel Xeon), summing to 15 min.", "BoltzTraP2, band interpolation and Boltzmann transport (20 atoms, 12 bands, 611 irreducible k-points): 12 s on 4 vCPUs (AMD EPYC).", "Together these used 4.1 vCPU-hours."]}}